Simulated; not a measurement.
{"formula": "La6MgGa", "space_group": "I4/mmm", "property": "Bader charges", "method": {"name": "r²SCAN, with Bader's analysis of the density", "program": "our DFT code", "known_error": "In our tests on over 100 crystals, our DFT code's and VASP's mean charges of an element differed by 0.01 e in the median, and by about 0.3 e at most, in perchlorates, where our DFT code's match a calculation with all the electrons."}, "notes": ["Sites are numbered by element in the order of the structure's list, and are given only where an element's atoms differ by 0.05 e or more.", "A Bader charge is not an oxidation state: in a salt it's usually smaller, and in an alloy it also counts how the atoms share the space.", "Our own script averages the atoms' charges, and gives any maximum of the density on a bond between two like atoms of a non-metal or metalloid to those atoms.", "Electrons between the atoms, as in an electride, count as an atom's unless the density has a maximum there.", "The remaining notes are on the crystal's structure and ground state.", "r²SCAN can give a metal moments that are too large, or that the real one lacks, and can choose the wrong order."], "values": {"mean_charges_e": {"La": 0.35, "Mg": -0.43, "Ga": -1.67}, "charges_of_unlike_sites_e": {"La1": 0.05, "La2": 0.5}, "mean_basin_volumes_Å3": {"La": 34.9, "Mg": 26.0, "Ga": 35.3}}, "structure": {"cell": {"a": 5.506, "c": 17.849}, "sites": [["La", "4e", 0, 0, 0.2503], ["La", "8g", 0, 0.5, 0.105], ["Mg", "2a", 0, 0, 0], ["Ga", "2b", 0, 0, 0.5]], "relaxed_in": "r²SCAN", "starting_structure": "a calculated one from the Alexandria database"}, "ground_state": {"method": "r²SCAN", "program": "our DFT code", "energy_above_hull_meV_per_atom": 33, "magnetic_order": "antiferromagnetic"}, "run_times": {"this_property": ["Our DFT code, r²SCAN single point with Bader charges (16 atoms, 243 k-points, spin-polarised): 94 s on 16 vCPUs (AMD EPYC)."]}}